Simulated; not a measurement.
{"conductor": "TiSi2 (C54)", "space_group": "Fddd", "boundary": "(101) twin boundary", "disorientation_deg": 59, "guest": "Ru in place of Si", "series": ["The resistance that guests add to the (101) twin boundary of TiSi2 (C54)", "The resistance that Ru adds to conductors' grain boundaries"], "method": "Landauer transmission at zero bias between two semi-infinite perfect crystals, from plane-wave PAW DFT in our DFT code, in r²SCAN, PBEsol and LAK (the meta-GGA of Lebeda, Aschebrock and Kümmel), all on one structure. The junction's potential comes from a slab of 138 atoms, with about 15 Å or more of each crystal, k-points that span 38 Å or more, a Gaussian smearing of 0.1 eV and no search for lower electronic states. Each crystal's potential comes from a bulk run of its own. The plane waves fade out smoothly around 450 eV in r²SCAN, 360 eV in PBEsol and 570 eV in LAK. The conductance per area, G, is averaged over the electrons' energies at 300 K, with the atoms at rest, and is summed over 815 inequivalent k-points in r²SCAN, which the program refined. With G₁ and G₂ the perfect crystals' ballistic conductances, the specific resistance is 1/G − (1/G₁ + 1/G₂)/2, a formula that takes the arriving electrons' directions to be randomised. 1 fΩ m² is 10⁻¹⁵ Ω m². Those sizes and methods are of the cell with 2.49 guests per nm². The clean boundary has the same cutoffs, in its own repeat.", "structure_found_by": "The clean boundary is flat, ordered and at 0 K. 928 trials on interatomic potentials, ranked by the learned potential PET-MAD, proposed its forms, at the crystal's own composition. r²SCAN relaxed the best in a periodic bicrystal, whose boundaries are about 14 Å apart, and this is the lowest that ended soundly, or the simplest that ties with it. It was then set between two perfect crystals at r²SCAN's lattice, which were held at the offset of that bicrystal's grains, and r²SCAN relaxed the 19 Å between them again, in a slab with about 7 Å or more of each. At 1.24 guests per nm², a learned potential proposed the guest's sites, r²SCAN relaxed 6 of them, and the lowest sound one was taken. Each denser cell starts from that site in a smaller repeat, with no new search, so it needn't be the lowest form at its coverage, and whether it would form wasn't calculated. Every cell was relaxed as a bicrystal with guests at one of its two boundaries, whose grains could part and slide, and then between perfect crystals as the clean one was. The guests are an ordered array, and not a random one. The dilute guest had no moment over 0.1 μB, so no cell has spin.", "tests": "On 15 ordered grain boundaries in 11 conductors, 25 Å of each crystal in the slab changed the resistance by at most 0.5%. Relaxing a region about 10 Å thicker around each of those boundaries changed its resistance by at most 2%. As a second code, SIESTA with TBtrans repeated 200 of our smaller ordered boundaries in PBEsol, on the same structures and by the same formula. Of those, 95 had a guest, and 183 were drawn at random. It gave no result on 2 more. Our DFT code's whole resistance differed from SIESTA's by a median 1.3%, and by at most 20%. In seven null tests, in which the guest was the host's own atom in a shaken supercell, the resistance came within 1.5% of the clean boundary's, and our margin for a real change is twice that. Without the refined run, what the guests add in the main method moved by a median 0.2% of the clean boundary's resistance, and by at most 3%, in 51 cells of 19 cases. A null test at copper's coherent twin was then 3.6% off, so without that run the margin is 7% at a boundary that reflects under a tenth.", "lab_check": "We found no usable measurement of what a known amount of an impurity adds to a boundary's resistance. On elemental metals' clean boundaries this method missed its lab check, as in earlier studies, since real polycrystals resisted up to several times as much.", "the_dilute_site": {"about": "In r²SCAN, PBEsol and RPBE, on r²SCAN's structures, scaled to each method's lattice, at a fixed length and at 0 K. A negative energy favours the boundary over the guest's lowest such site in the bulk. In 20 tests, twice the area moved such an energy by about 0.04 eV on average (3 to 6% of the mean size), and by 0.2 eV at most. The lab check above isn't of these energies.", "sort": "in place of Si", "distance_from_the_boundary's_plane_A": 0.0, "segregation_energy_eV": {"r²SCAN": -1.1, "PBEsol": -0.89, "RPBE": -0.95}}, "by_coverage": [{"guests_per_nm2": 1.24, "guests'_spacing_along_their_rows_and_between_those_A": [9.6, 8.4], "doubts": ["Some of these results are doubtful; see the notes after them."], "results": {"r²SCAN": {"specific_resistance_fOhm_m2": 1.32, "conductance_per_fOhm_m2": 0.3476, "perfect_crystal's_ballistic_conductance_per_fOhm_m2": 0.644, "percent_of_channels_reflected": 46.0, "program's_estimate_of_the_k_sum's_error_in_the_conductance_percent": 0.8}, "PBEsol": {"specific_resistance_fOhm_m2": 1.33, "conductance_per_fOhm_m2": 0.3464, "perfect_crystal's_ballistic_conductance_per_fOhm_m2": 0.643, "percent_of_channels_reflected": 46.1, "program's_estimate_of_the_k_sum's_error_in_the_conductance_percent": 0.8}, "LAK": {"specific_resistance_fOhm_m2": 1.3, "conductance_per_fOhm_m2": 0.3512, "perfect_crystal's_ballistic_conductance_per_fOhm_m2": 0.647, "percent_of_channels_reflected": 45.7, "program's_estimate_of_the_k_sum's_error_in_the_conductance_percent": 0.9}}, "clean_boundary's_specific_resistance_fOhm_m2": {"r²SCAN": 0.982, "PBEsol": 0.97, "LAK": 0.965}, "added_resistance_fOhm_m2": {"r²SCAN": 0.341, "PBEsol": 0.361, "LAK": 0.337}, "added_as_percent_of_the_clean": {"r²SCAN": 35, "PBEsol": 37, "LAK": 35}, "agreement": "All 3 methods with a value have it raise the resistance, by 35% to 37%.", "in_r²SCAN": {"guest's_neighbours_within_1.25_times_its_shortest_bonds_A": {"Si": [2.29, 2.35, 2.41, 2.41], "Ti": [2.66, 2.72, 2.73]}, "widening_over_the_clean_boundary_A": 0.03, "grains'_slide_from_the_start_A": 0.0, "largest_change_in_a_distance_under_3.5_A_from_the_start_A": 0.01, "guest's_Bader_charge_e": -1.42}, "notes_on_the_results": {"doubts": ["In r²SCAN and PBEsol and LAK this cell or the clean one lacks the second, refined self-consistent run, so their difference is less sure."]}}, {"guests_per_nm2": 2.49, "guests'_spacing_along_their_rows_and_between_those_A": [4.9, 8.2], "doubts": ["Some of these results are doubtful; see the notes after them."], "results": {"r²SCAN": {"specific_resistance_fOhm_m2": 1.69, "conductance_per_fOhm_m2": 0.3084, "perfect_crystal's_ballistic_conductance_per_fOhm_m2": 0.643, "percent_of_channels_reflected": 52.1, "program's_estimate_of_the_k_sum's_error_in_the_conductance_percent": 0.6}, "PBEsol": {"specific_resistance_fOhm_m2": 1.7, "conductance_per_fOhm_m2": 0.3072, "perfect_crystal's_ballistic_conductance_per_fOhm_m2": 0.643, "percent_of_channels_reflected": 52.2, "program's_estimate_of_the_k_sum's_error_in_the_conductance_percent": 0.7}, "LAK": {"specific_resistance_fOhm_m2": 1.67, "conductance_per_fOhm_m2": 0.3112, "perfect_crystal's_ballistic_conductance_per_fOhm_m2": 0.647, "percent_of_channels_reflected": 51.9, "program's_estimate_of_the_k_sum's_error_in_the_conductance_percent": 0.7}}, "clean_boundary's_specific_resistance_fOhm_m2": {"r²SCAN": 0.982, "PBEsol": 0.97, "LAK": 0.965}, "added_resistance_fOhm_m2": {"r²SCAN": 0.707, "PBEsol": 0.73, "LAK": 0.703}, "added_as_percent_of_the_clean": {"r²SCAN": 72, "PBEsol": 75, "LAK": 73}, "agreement": "All 3 methods with a value have it raise the resistance, by 72% to 75%.", "in_r²SCAN": {"guest's_neighbours_within_1.25_times_its_shortest_bonds_A": {"Si": [2.39, 2.4, 2.45, 2.45], "Ti": [2.6, 2.6, 2.77]}, "widening_over_the_clean_boundary_A": 0.08, "grains'_slide_from_the_start_A": 0.0, "largest_change_in_a_distance_under_3.5_A_from_the_start_A": 0.31, "guest's_Bader_charge_e": -1.14}, "notes_on_the_results": {"doubts": ["In r²SCAN and PBEsol and LAK this cell or the clean one lacks the second, refined self-consistent run, so their difference is less sure."]}}], "the_boundary": {"about": "In r²SCAN, for the clean boundary in the periodic bicrystal. A bond joins unlike atoms within 3.47 Å. An atom is disturbed if its neighbours lie, as a root mean square, over a tenth of the shortest bond from their places in either grain.", "lattice_constants_A": [4.779, 8.228, 8.521], "energy_J_m2": 0.306, "excess_volume_A3_per_A2": -0.12, "repeat's_area_A2": 40.2, "the_boundary's_plane_is": "a mirror", "disturbed_atoms_per_nm2": 14.9, "net_bonds_missing_per_nm2": 0.0, "shortest_distances_A": {"bicrystal": {"Si–Si": 2.5, "Si–Ti": 2.52, "Ti–Ti": 3.14}, "bulk": {"Si–Si": 2.52, "Si–Ti": 2.55, "Ti–Ti": 3.19}}}, "structure_at_2.49_guests_per_nm2": {"guest's_place_among_the_atoms_between_counted_from_0": 29, "repeat_in_the_plane_A": [[8.228, 0.0, 0.0], [0.0, 4.885, 0.0]], "lower_crystal": {"fills_the_heights_below_A": 5.148, "vectors_A": [[0.0, 4.885, 0.0], [-8.228, 0.0, 0.0], [4.114, -1.1688, 2.0841]], "atoms_A": [["Ti", 9.256, 1.905, 10.359], ["Ti", 7.199, 0.631, 8.275], ["Si", 3.805, -0.643, 6.19], ["Si", 6.479, -0.643, 6.19], ["Si", 4.422, 0.631, 8.275], ["Si", 9.976, 0.631, 8.275]]}, "atoms_between_A": [["Ti", 1.025, 4.242, 6.19], ["Ti", 3.089, 1.795, 6.188], ["Si", 0.312, 1.799, 6.18], ["Si", 5.86, 1.805, 6.189], ["Si", 3.8, 4.237, 6.178], ["Si", 6.483, 4.249, 6.189], ["Si", 4.426, 0.624, 8.248], ["Si", 1.747, 0.641, 8.263], ["Si", 2.365, 3.082, 8.264], ["Si", 7.918, 3.076, 8.262], ["Ti", 5.145, 3.07, 8.282], ["Ti", 7.197, 0.636, 8.283], ["Si", 0.316, 4.352, 10.322], ["Si", 3.813, 1.88, 10.326], ["Ti", 1.03, 1.919, 10.347], ["Ti", 3.094, 4.336, 10.367], ["Si", 5.854, 4.364, 10.368], ["Si", 6.463, 1.924, 10.369], ["Si", 4.368, 3.119, 12.369], ["Si", 7.948, 0.787, 12.401], ["Si", 2.352, 0.754, 12.416], ["Si", 1.777, 3.208, 12.428], ["Ti", 7.174, 3.227, 12.465], ["Ti", 5.146, 0.698, 12.511], ["Si", 0.317, 2.109, 14.506], ["Si", 3.663, 4.535, 14.506], ["Si", 6.762, 0.267, 14.506], ["Ti", 3.015, 2.029, 14.506], ["Ti", 1.061, 4.516, 14.506], ["Ru", 5.575, 3.077, 14.506], ["Ti", 5.146, 0.698, 16.501], ["Ti", 7.174, 3.227, 16.547], ["Si", 1.777, 3.208, 16.584], ["Si", 2.352, 0.754, 16.596], ["Si", 7.948, 0.787, 16.611], ["Si", 4.368, 3.119, 16.644], ["Si", 6.463, 1.924, 18.643], ["Si", 5.854, 4.364, 18.644], ["Ti", 3.094, 4.336, 18.645], ["Ti", 1.03, 1.919, 18.665], ["Si", 3.813, 1.88, 18.686], ["Si", 0.317, 4.352, 18.69], ["Ti", 5.145, 3.07, 20.73], ["Ti", 7.197, 0.636, 20.729], ["Si", 7.918, 3.076, 20.75], ["Si", 2.365, 3.083, 20.748], ["Si", 1.747, 0.641, 20.749], ["Si", 4.426, 0.624, 20.764], ["Ti", 3.089, 1.795, 22.825], ["Ti", 1.025, 4.242, 22.823], ["Si", 3.8, 4.237, 22.834], ["Si", 6.483, 4.249, 22.823], ["Si", 0.312, 1.799, 22.832], ["Si", 5.86, 1.805, 22.824]], "upper_crystal": {"fills_the_heights_above_A": 23.864, "vectors_A": [[0.0, -4.885, 0.0], [8.228, 0.0, 0.0], [-4.114, 1.1688, 2.0841]], "atoms_A": [["Ti", -1.029, -1.917, 24.906], ["Ti", 1.028, -0.643, 22.822], ["Si", 4.422, 0.631, 20.738], ["Si", 1.748, 0.631, 20.738], ["Si", 3.805, -0.643, 22.822], ["Si", -1.749, -0.643, 22.822]]}}, "run_times": ["r²SCAN relaxation between two leads, in our DFT code (90 atoms): 9 s on one H200.", "r²SCAN relaxation of a bicrystal and its third vector, in our DFT code (168 atoms): 13 s on one H100.", "r²SCAN relaxation of a bicrystal and its third vector, in our DFT code, 3 runs (84 to 168 atoms): 26 to 101 s each on 32 vCPUs (AMD EPYC, Intel Xeon).", "r²SCAN relaxation between two leads, in our DFT code, 2 runs (90 to 180 atoms): 72 to 170 s each on 32 vCPUs (Intel Xeon).", "r²SCAN transmission in our DFT code, 3 runs (138 to 276 atoms): 63 to 218 s each on one H100.", "PBEsol transmission in our DFT code, 3 runs (138 to 276 atoms): 54 to 194 s each on one H100.", "LAK transmission in our DFT code, 3 runs (138 to 276 atoms): 87 to 277 s each on one H100."]}